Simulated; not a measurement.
{"formula": "Sn6SiO8", "space_group": "P6_3mc", "property": "vacancy", "of": {"defect": "Sn vacancy", "charge": 0}, "method": {"name": "r²SCAN supercell, relaxed in a fixed cell", "program": "dft", "known_error": "In 25 pure metals the vacancy's energy was 0.3 eV from the measured one on average and up to 1.1 eV off, and five vacancies other than O's in compounds with a gap were 0.2 to 1.1 eV too low; no alloy or metallic compound was checked, and of magnetic compounds only two oxides, whose O vacancies were 0.3 and 0.9 eV too high."}, "notes": ["Only the neutral defect was calculated, though in a crystal with a gap a charged one may cost less.", "An element's sites are numbered in the order in which the structure lists them.", "The values leave out spin–orbit coupling.", "The remaining notes are on the crystal's structure and ground state.", "The gap in r²SCAN is typically 20 to 30% too narrow, by our tests."], "structure": {"cell": {"a": 7.321, "c": 11.847}, "sites": [["Sn", "6c", 0.1723, 0.8277, 0], ["Sn", "6c", 0.4941, 0.5059, 0.2425], ["Si", "2b", "1/3", "2/3", 0.499], ["O", "2b", "1/3", "2/3", 0.3601], ["O", "2b", "1/3", "2/3", 0.9781], ["O", "6c", 0.1933, 0.8067, 0.1744], ["O", "6c", 0.4559, 0.5441, 0.546]], "relaxed_in": "r²SCAN", "starting_structure": "a measured one from the Crystallography Open Database"}, "values": {"formation_energy_with_its_atom_put_in_its_element_eV": null, "element_as": null, "change_of_net_moment_muB": null}, "ground_state": {"method": "r²SCAN", "program": "dft", "energy_above_hull_meV_per_atom": 45, "magnetic_order": "none"}, "notes_on_the_results": {"notes": ["Its energy isn't settled. The crystal itself has a lower form, into which the defect lets it relax. With the atom put back, the supercell of 90 atoms relaxes to 5 meV per atom under the crystal, or 0.49 eV in all. There Sn has moved furthest, by 0.25 Å, and to within 0.1 Å the space group is P6_3. In a supercell of 90 atoms that repeats every 11.8 Å, the calculation gave 3.13 eV for the vacancy on Sn2, against grey Sn (space group Fd-3m). The vacancy is set against the supercell relaxed without it, which lies 0.49 eV under the undistorted crystal. A lone vacancy's energy in this crystal may be very different, so nothing here counts as a value. A learned potential (PET-OMat) finds the crystal itself ready to distort, as DFT does, so DFT started from the undistorted crystal. There was no general search for other minima, and one may be lower. Six further starting structures for DFT had a new bond between two of the vacancy's anions. One of those gave the lowest form, though those anions moved apart again. Its lead over the other forms may include the crystal's own gain."]}, "run_times": {"this_property": ["The learned potential PET-OMat, relaxations of a supercell with a vacancy (89 atoms, 2 defect positions): 2.2 min on 16 vCPUs (AMD EPYC).", "r²SCAN relaxation in a fixed cell, 11 runs (2×2×2 k-mesh): from 84 s (89 atoms, 9 steps) to 8.2 min (89 atoms, spin-polarised, 19 steps) on 16 vCPUs (AMD EPYC), summing to 40 min.", "r²SCAN single point, 19 runs: from 71 s (89 atoms, 2×2×2 k-mesh, spin-polarised) to 2.5 min (89 atoms, 3×3×3 k-mesh) on 16 vCPUs (AMD EPYC), summing to 31 min.", "r²SCAN single point, 2 runs (30 atoms): 31 s (24 k-points) and 49 s (81 k-points) on 4 vCPUs (AMD EPYC).", "Together these used 20 vCPU-hours.", "Its runs, timed or not, include those on the perfect crystal, but not any shared ones behind its element's energy."]}}